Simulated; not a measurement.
{"material": "P6/mmm LaCu₂(0001) on Fm-3m TaN(100)", "family": "joints between two conductors", "design": {"substrate": "TaN Fm-3m", "film": "LaCu2", "fit": 1}, "method": "One abrupt interface between two stoichiometric slabs in vacuum, at 0 K, with the film strained to the substrate. Indices are on the axes of each space group's standard setting. Each crystal was relaxed beforehand in r²SCAN+rVV10 in VASP. The learned potential PET-MAD ranked its faces and endings, and with D3 chose the arrangement, and but for magnetic metals and some other magnets set the film's thinning and inner displacements and each slab's far face, which DFT holds as they are. r²SCAN+rVV10 in our DFT code (PAW, 480 eV, dipole correction) relaxed up to 6 Å on each side of the interface, and the same atoms of each slab alone, for up to three pairs of endings. The values are those of the pair with the highest work of separation less the cost of its two cuts, which is the potential's less what the bare slabs gain in DFT.", "check_against_measurements": {"summary": "The works were compared with published values for 30 pairs. The 6 pairs of solid elements, whose values rest on estimated surface energies, were 0.27 J/m² off (root mean square), but the 24 of a metal on a carbide, nitride or boride, mostly measured as liquid drops and then raised by 28% (the median by which the solid metals' calculated surface energies exceed their liquids' measured surface tensions), were 1.3 J/m² too high on average, and their differences hardly beat predicting none (1.15 against 1.26 J/m²). The work functions of 41 faces, nearly all of elements, were 0.31 eV off, and 0.11 eV too low on average. Works between other compounds, and the distance, are unchecked. About a fifth of the library was added after this comparison: most of its magnets, ordered alloys and semimetals, every crystal of over 24 atoms, and those with Pr, Nd or a noble gas.", "properties": {"work of separation": {"bar": "missed, with an error in a change of 1.18 J/m², against a bar of 0.45 and 1.44 for predicting no change", "least_change_taken_as_resolved": "1.45 J/m²"}, "contact potential": {"bar": "missed, with an error in a change of 0.41 eV, against a bar of 0.30 and 0.82 for predicting no change", "least_change_taken_as_resolved": "0.45 eV"}}}, "warnings": ["Nothing tests how far the two crystals would react in time, or whether this interface could be grown. Other faces, endings or oxygen contents can give very different values."], "substrate": {"formula": "TaN", "space_group": "Fm-3m", "lattice_lengths_A": [4.389, 4.389, 4.389], "face": "(100)", "cells_in_the_ending": 1, "outer_planes_before_relaxing": "TaN, TaN at 2.2 Å", "on_the_relaxed_bare_face": "each element's outermost atom lies at a depth of 0.0 Å for N and 0.4 Å for Ta", "bare_work_function_eV": 3.12}, "film": {"formula": "LaCu2", "space_group": "P6/mmm", "lattice_lengths_A": [4.283, 4.283, 3.848], "face": "(0001)", "cells_in_the_ending": 1, "outer_planes_before_relaxing": "Cu₂, La at 1.9 Å", "on_the_relaxed_bare_face": "each element's outermost atom lies at a depth of 0.0 Å for Cu and 1.7 Å for La", "note": "The lattice lengths are the unstrained crystal's, and the bare levels the strained film's.", "bare_work_function_eV": 4.35}, "fit": "3 cells of LaCu₂(0001) on 5 of TaN(100), with [11-20] along [001], in 48.1 Å² and 87 atoms; the film is strained by +2.5% and −1.4% in the plane and −0.6% along its normal", "values": {"work_of_separation_J_per_m2": 2.2, "shortest_distance_across_A": 2.11, "contact_potential_eV": 1.24}, "standard_errors": {}, "definitions": {"work_of_separation_J_per_m2": "The energy to part the interface into two relaxed slabs, with the film still strained.", "shortest_distance_across_A": "The shortest distance between an atom of the substrate and one of the film.", "contact_potential_eV": "The film's work function less the substrate's, on the bare faces that join."}, "search": ["the learned potential PET-MAD, with D3's dispersion, relaxed 32 placings of 2 pairs of endings, and has a work of separation of 2.19 J/m² for this one", "TaN ends, before relaxing and in one cell of its face, in TaN, TaN at 2.2 Å", "LaCu₂ ends, before relaxing and in one cell of its face, in Cu₂, La at 1.9 Å"], "other_endings": ["in the same DFT with LaCu₂ ending in La, Cu₂ at 1.9 Å, which ranks 0.54 J/m² behind: contact potential −0.37 eV and work of separation 1.66 J/m², with a bare work function of 2.75 eV for LaCu₂ and La–N nearest across (its joined cell's furthest atom, of N, moved 0.44 Å)"], "bonding": "shortest distance across 2.11 Å (Cu–N, the film's atom first); contacts within 1.17 times their covalent radii and 0.7 Å of both atoms' shortest: Cu–N 8.3 per nm² at 2.11–2.14 Å, Cu–Ta 20.8 per nm² at 2.53–2.74 Å", "structure": {"cell_A": [[3.103, 3.103, 0.0], [-9.309, 6.206, 0.0], [0.0, 0.0, 35.84]], "symbols": "Ta N Ta N Ta N Ta N Ta N Ta N Ta N Ta N Ta N Ta N Ta N Ta N Ta N Ta N Ta N Ta N Ta N Ta N Ta N Ta N Ta N Ta N Ta N Ta N Ta N Ta N Ta N Ta N Ta N Ta N La Cu Cu La Cu Cu La Cu Cu La Cu Cu La Cu Cu La Cu Cu La Cu Cu La Cu Cu La Cu Cu", "substrate_atoms": 60, "positions_from_the_learned_potential_A": [[-4.93, 7.65, 7.11], [-6.48, 6.11, 6.75], [-6.44, 6.13, 9.04], [-4.89, 7.68, 9.29], [-4.95, 7.67, 11.5], [-6.51, 6.11, 11.29], [-6.37, 6.25, 13.56], [-4.73, 7.78, 13.64], [-5.08, 7.61, 15.73], [-6.55, 5.98, 15.89], [-6.45, 6.04, 18.17], [-4.96, 7.65, 17.88], [-1.83, 4.55, 7.11], [-3.38, 3.0, 6.75], [-3.34, 3.02, 9.04], [-1.79, 4.58, 9.29], [-1.84, 4.57, 11.5], [-3.4, 3.01, 11.29], [-3.25, 3.13, 13.56], [-1.73, 4.78, 13.63], [-1.86, 4.42, 15.72], [-3.52, 3.0, 15.88], [-3.45, 3.05, 18.16], [-1.86, 4.55, 17.86], [-4.93, 4.55, 7.11], [-3.38, 6.11, 6.75], [-3.34, 6.13, 9.04], [-4.89, 4.58, 9.29], [-4.95, 4.57, 11.5], [-3.4, 6.11, 11.29], [-3.42, 6.09, 13.49], [-4.97, 4.54, 13.78], [-4.94, 4.58, 16.01], [-3.38, 6.12, 15.78], [-3.48, 6.05, 18.03], [-5.01, 4.49, 18.24], [1.27, 1.45, 7.11], [2.83, 3.0, 6.75], [2.87, 3.02, 9.04], [1.31, 1.48, 9.29], [1.26, 1.46, 11.5], [2.8, 3.01, 11.29], [2.79, 2.83, 13.54], [1.09, 1.4, 13.61], [1.42, 1.43, 15.72], [2.81, 3.15, 15.79], [2.83, 2.92, 17.95], [1.26, 1.39, 17.83], [-1.83, 1.45, 7.11], [-0.28, 3.0, 6.75], [-0.24, 3.02, 9.04], [-1.79, 1.48, 9.29], [-1.84, 1.46, 11.5], [-0.3, 3.01, 11.29], [-0.47, 2.98, 13.55], [-1.9, 1.29, 13.61], [-1.88, 1.61, 15.71], [-0.15, 2.99, 15.8], [-0.37, 3.02, 17.98], [-1.9, 1.45, 17.82], [-6.02, 8.67, 29.09], [-4.3, 6.96, 27.47], [-6.7, 6.26, 27.47], [-6.03, 8.67, 25.52], [-4.3, 6.94, 23.41], [-6.68, 6.22, 23.41], [-6.27, 8.92, 21.97], [-4.86, 7.52, 19.91], [-6.84, 6.4, 20.81], [-4.99, 4.54, 29.09], [-3.27, 2.82, 27.47], [-2.57, 5.22, 27.47], [-5.0, 4.54, 25.52], [-3.31, 2.85, 23.4], [-2.59, 5.23, 23.44], [-5.0, 4.5, 21.15], [-3.1, 2.65, 20.78], [-1.98, 4.64, 19.88], [-0.85, 3.5, 29.09], [0.87, 1.79, 27.47], [-1.53, 1.08, 27.47], [-0.86, 3.5, 25.52], [0.9, 1.74, 23.98], [-1.58, 1.12, 23.98], [-0.6, 3.25, 21.98], [0.95, 1.69, 19.78], [-1.6, 1.13, 19.78]], "relaxed_positions_A": [[-4.93, 7.65, 7.11], [-6.48, 6.11, 6.75], [-6.44, 6.13, 9.04], [-4.89, 7.68, 9.29], [-4.95, 7.67, 11.5], [-6.51, 6.11, 11.29], [-6.39, 6.21, 13.59], [-4.69, 7.82, 13.6], [-5.05, 7.59, 15.67], [-6.53, 5.97, 15.9], [-6.52, 6.1, 18.34], [-4.96, 7.64, 17.82], [-1.83, 4.55, 7.11], [-3.38, 3.0, 6.75], [-3.34, 3.02, 9.04], [-1.79, 4.58, 9.29], [-1.84, 4.57, 11.5], [-3.4, 3.01, 11.29], [-3.3, 3.12, 13.59], [-1.68, 4.81, 13.6], [-1.93, 4.46, 15.67], [-3.54, 2.98, 15.9], [-3.42, 2.99, 18.33], [-1.88, 4.55, 17.82], [-4.93, 4.55, 7.11], [-3.38, 6.11, 6.75], [-3.34, 6.13, 9.04], [-4.89, 4.58, 9.29], [-4.95, 4.57, 11.5], [-3.4, 6.11, 11.29], [-3.51, 5.99, 13.55], [-5.12, 4.38, 13.61], [-4.89, 4.62, 15.74], [-3.35, 6.16, 15.82], [-3.41, 6.1, 18.06], [-4.95, 4.56, 17.95], [1.27, 1.45, 7.11], [2.83, 3.0, 6.75], [2.87, 3.02, 9.04], [1.31, 1.48, 9.29], [1.26, 1.46, 11.5], [2.8, 3.01, 11.29], [2.8, 2.82, 13.53], [1.09, 1.4, 13.6], [1.43, 1.4, 15.68], [2.8, 3.09, 15.81], [2.85, 2.94, 18.06], [1.27, 1.42, 17.79], [-1.83, 1.45, 7.11], [-0.28, 3.0, 6.75], [-0.24, 3.02, 9.04], [-1.79, 1.48, 9.29], [-1.84, 1.46, 11.5], [-0.3, 3.01, 11.29], [-0.48, 2.99, 13.53], [-1.91, 1.28, 13.6], [-1.91, 1.62, 15.67], [-0.22, 3.0, 15.81], [-0.37, 3.05, 18.06], [-1.88, 1.47, 17.79], [-5.98, 8.68, 29.23], [-4.27, 6.97, 27.61], [-6.66, 6.27, 27.61], [-5.99, 8.68, 25.67], [-4.27, 6.95, 23.52], [-6.66, 6.24, 23.48], [-6.24, 8.93, 22.03], [-4.77, 7.45, 19.93], [-6.83, 6.42, 20.83], [-4.95, 4.55, 29.23], [-3.23, 2.83, 27.61], [-2.53, 5.23, 27.61], [-4.96, 4.54, 25.67], [-3.26, 2.85, 23.48], [-2.55, 5.24, 23.52], [-4.97, 4.54, 21.36], [-3.09, 2.69, 20.83], [-2.06, 4.74, 19.94], [-0.81, 3.51, 29.23], [0.91, 1.8, 27.61], [-1.49, 1.09, 27.61], [-0.82, 3.51, 25.67], [0.94, 1.75, 24.07], [-1.55, 1.14, 24.07], [-0.57, 3.27, 22.03], [0.94, 1.76, 19.85], [-1.55, 1.15, 19.85]], "largest_force_eV_per_A": 0.077}, "run_times": ["structure search with the learned potential PET-MAD and D3 (87 atoms): 184 s on 16 vCPUs (AMD EPYC).", "r²SCAN+rVV10 relaxation of a slab in our DFT code, 3 runs (27 to 87 atoms): 71 to 1,655 s each on 16 vCPUs (AMD EPYC).", "r²SCAN+rVV10 single point of a slab in our DFT code, 3 runs (27 to 87 atoms): 111 to 606 s each on 16 vCPUs (AMD EPYC, Intel Xeon).", "r²SCAN+rVV10 relaxation of a slab in our DFT code, 4 runs (60 to 87 atoms): 88 to 759 s each on 16 vCPUs (AMD EPYC, Intel Xeon).", "r²SCAN+rVV10 single point of a slab in our DFT code, 2 runs (60 to 87 atoms): 111 to 243 s each on 16 vCPUs (AMD EPYC, Intel Xeon)."]}